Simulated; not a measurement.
{"material": "amorphous Si₇₇B₂₃ oxide", "family": "silicate glasses and oxynitrides", "design": {"base": "Si", "second": "B", "second_percent": 23, "third": null, "third_percent": 0, "fourth": null, "fourth_percent": 0, "nitrogen": 0}, "nominal_atomic_percent": {"B": 7.97, "O": 65.34, "Si": 26.69}, "method": "One cell of this glass, which learned potentials quenched from the melt and DFT then relaxed. One cell's values scatter about the glass's. Springs kept the hot anions from pairing. So fast a quench leaves more disorder than a real glass has, and the composition may really crystallise or unmix. VASP then calculated the cells in r²SCAN+rVV10 at one k-point, without spin. A cell counts as relaxed if no force is over 0.15 eV/Å. A learned potential proposes how the ions follow a strain or a field, and directions in which it slides are pinned. That can leave one cell's modulus a fifth too high. The moduli are Voigt's averages, an upper bound. Neighbours are counted within 1.32 times the cation's usual distance to its three nearest anions, and their means are over the cations. The mean bond length averages each kind of bond's median. The formation energy is from the elements' crystals and molecules, whose runs had their own cutoff and k-meshes, with no correction. The electrons' responses are plain r²SCAN's. The spectrum is of independent electrons on a finer mesh, with the empty bands raised by HSE06's shift. Tauc's line is fitted where α is 30,000 to 200,000 per cm, and no gap is given where it ends well below the cells' lowest transitions. The index is at 633 nm, from ε∞ in a finite field, with that spectrum's dispersion.", "check_against_measurements": {"summary": "Against measurements on dense films and bulk glasses of oxides and oxynitrides, this method's mean error, and its root-mean-square error in a change, were: density 1% low and 5% (45 cases); Young's modulus 18% low and 21% (29 cases); index 1% high and 3% (34 cases); dielectric constant κ 3% low and 37% (76 cases); Tauc gap 13% low and 23% (31 cases, and 1 with no value). Over amorphous materials of all sorts, they were 1% high and 2% for 50 bond lengths, and 1% high and 13% for 53 coordination numbers. No formation energy or thermal conductivity was compared.", "properties": {"density": {"bar": "met", "least_change_taken_as_resolved": "12%"}, "Young's modulus": {"bar": "missed, with an error in a change of 21% (23% among films), against a bar of 11% and 64% for predicting no change", "least_change_taken_as_resolved": "26%"}, "refractive index": {"bar": "missed, with an error in a change of 4.1% among films, against a bar of 3.5% and 19% for predicting no change", "least_change_taken_as_resolved": "7%"}, "dielectric constant κ": {"bar": "missed, with an error in a change of 37% (45% among films), against a bar of 15% and 90% for predicting no change", "least_change_taken_as_resolved": "45%"}, "Tauc gap": {"bar": "missed, with an error in a change of 23%, against a bar of 9% and 39% for predicting no change", "least_change_taken_as_resolved": "26%"}, "mean bond length": {"bar": "missed, with an error in a change of 2.7% among films, against a bar of 2% and 22% for predicting no change", "least_change_taken_as_resolved": "4%"}, "mean coordination number": {"bar": "missed, with an error in a change of 13% (15% among films), against a bar of 10% and 69% for predicting no change", "least_change_taken_as_resolved": "17%"}}}, "caution": "Some of these results are doubtful; see the notes after them.", "atoms_in_the_cell": {"B": 8, "O": 66, "Si": 27}, "density_g_per_cm3": 2.233, "youngs_modulus_gpa": 59.008, "mean_coordination": 3.743, "mean_bond_length_angstrom": 1.574, "formation_energy_ev_per_atom": -2.887, "static_dielectric_constant": 3.862, "refractive_index": 1.479, "tauc_gap_ev": 8.358, "bulk_modulus_gpa": 35.623, "shear_modulus_gpa": 24.106, "electronic_dielectric_constant": 2.165, "hse06_gap_between_levels_at_gamma_ev": 7.179, "failures": [], "structure_from_the_learned_potential": {"cubic_cell_side_angstrom": 11.213, "positions_angstrom": {"B": [[0.642, 0.166, 3.794], [2.314, 11.204, 10.938], [3.486, 2.823, 5.415], [9.976, 2.505, 10.901], [4.122, 5.95, 3.347], [0.832, 6.714, 6.52], [10.364, 0.435, 9.485], [4.523, 4.427, 10.232]], "O": [[0.614, 6.254, 5.249], [7.32, 1.447, 9.049], [4.35, 1.871, 4.966], [0.581, 10.354, 3.141], [1.488, 10.532, 7.12], [0.115, 0.93, 8.637], [9.985, 5.953, 3.391], [5.516, 10.674, 9.048], [8.32, 3.997, 2.815], [2.993, 10.51, 0.643], [0.065, 3.841, 4.15], [3.56, 9.266, 7.823], [3.489, 3.362, 6.675], [1.986, 10.664, 9.732], [10.907, 3.393, 10.455], [3.753, 5.683, 2.049], [6.002, 8.765, 7.349], [2.75, 1.438, 8.208], [10.042, 9.534, 6.886], [0.953, 5.783, 10.115], [9.842, 10.386, 9.37], [5.449, 9.695, 0.962], [8.241, 0.186, 6.969], [7.842, 8.959, 5.626], [5.432, 3.934, 11.133], [1.934, 1.279, 0.004], [8.58, 2.942, 7.252], [6.607, 0.561, 4.412], [2.887, 9.329, 5.227], [3.657, 9.363, 2.796], [2.548, 3.281, 4.539], [7.072, 4.332, 5.526], [8.609, 8.086, 8.483], [8.662, 1.444, 2.844], [4.179, 3.653, 9.154], [6.22, 6.728, 5.847], [7.571, 10.322, 2.425], [3.619, 7.032, 4.02], [8.424, 6.1, 1.215], [5.297, 1.332, 10.774], [1.638, 3.716, 8.689], [1.576, 7.815, 6.8], [4.974, 10.991, 6.438], [3.549, 7.901, 0.57], [7.746, 8.494, 0.544], [9.115, 10.87, 4.594], [0.763, 1.302, 4.456], [9.882, 1.208, 10.491], [2.134, 3.816, 0.117], [5.84, 6.722, 1.023], [9.054, 2.913, 0.609], [7.384, 6.24, 3.636], [3.918, 2.403, 1.466], [7.898, 5.509, 7.729], [9.603, 4.917, 5.816], [6.599, 2.377, 1.63], [5.026, 5.131, 3.994], [7.358, 10.967, 11.026], [7.228, 6.492, 10.072], [5.411, 8.863, 4.671], [9.728, 5.988, 9.499], [0.272, 6.036, 7.561], [11.158, 8.164, 9.042], [1.385, 2.532, 2.267], [4.033, 5.677, 10.501], [6.311, 1.939, 6.669]], "Si": [[1.201, 2.769, 3.845], [11.187, 6.535, 9.079], [2.353, 9.214, 6.737], [10.687, 5.247, 4.672], [3.906, 9.341, 1.219], [8.823, 10.186, 6.03], [8.167, 2.67, 1.928], [7.308, 6.949, 0.409], [7.043, 9.878, 0.968], [6.384, 8.323, 5.849], [4.271, 6.46, 0.704], [1.079, 4.16, 10.149], [9.925, 9.057, 8.451], [3.022, 3.049, 8.187], [7.661, 1.621, 7.481], [2.371, 2.479, 1.002], [5.005, 9.97, 7.7], [3.881, 8.626, 4.184], [8.296, 4.413, 6.601], [1.594, 0.308, 8.402], [5.573, 1.012, 5.581], [7.96, 0.18, 3.566], [6.399, 5.574, 4.74], [6.39, 0.476, 9.955], [8.555, 5.589, 2.732], [8.329, 6.527, 8.902], [5.326, 2.504, 0.667]]}}, "structure_relaxed_by_dft": {"cubic_cell_side_angstrom": 11.223, "positions_angstrom": {"B": [[0.649, 0.17, 3.856], [2.308, 11.207, 10.94], [3.494, 2.828, 5.419], [9.99, 2.517, 10.916], [4.127, 5.943, 3.35], [0.825, 6.735, 6.527], [10.37, 0.444, 9.49], [4.521, 4.427, 10.243]], "O": [[0.599, 6.277, 5.255], [7.33, 1.445, 9.052], [4.351, 1.865, 4.974], [0.606, 10.336, 3.255], [1.496, 10.555, 7.109], [0.109, 0.931, 8.633], [9.976, 5.972, 3.392], [5.526, 10.685, 9.053], [8.32, 4.001, 2.826], [2.98, 10.502, 0.634], [0.078, 3.873, 4.127], [3.561, 9.281, 7.827], [3.502, 3.367, 6.68], [1.979, 10.682, 9.727], [10.92, 3.408, 10.468], [3.764, 5.665, 2.049], [6.007, 8.767, 7.359], [2.749, 1.447, 8.211], [10.058, 9.545, 6.891], [0.959, 5.792, 10.126], [9.845, 10.404, 9.372], [5.448, 9.71, 0.929], [8.245, 0.183, 6.967], [7.857, 8.956, 5.642], [5.421, 3.933, 11.158], [1.934, 1.274, 0.006], [8.594, 2.937, 7.252], [6.616, 0.561, 4.415], [2.907, 9.33, 5.232], [3.694, 9.39, 2.799], [2.549, 3.284, 4.545], [7.083, 4.328, 5.533], [8.618, 8.098, 8.485], [8.671, 1.447, 2.853], [4.19, 3.652, 9.162], [6.231, 6.723, 5.862], [7.562, 10.341, 2.419], [3.634, 7.043, 4.002], [8.412, 6.094, 1.212], [5.306, 1.332, 10.783], [1.649, 3.727, 8.7], [1.567, 7.839, 6.808], [4.991, 10.991, 6.438], [3.545, 7.902, 0.59], [7.746, 8.498, 0.549], [9.121, 10.867, 4.589], [0.74, 1.331, 4.475], [9.889, 1.221, 10.494], [2.142, 3.811, 0.115], [5.838, 6.726, 1.016], [9.072, 2.918, 0.623], [7.367, 6.24, 3.634], [3.92, 2.385, 1.471], [7.93, 5.514, 7.732], [9.614, 4.915, 5.809], [6.61, 2.374, 1.628], [5.02, 5.122, 4.017], [7.37, 10.973, 11.027], [7.233, 6.502, 10.073], [5.428, 8.858, 4.678], [9.74, 6.012, 9.521], [0.268, 6.058, 7.574], [11.167, 8.182, 9.057], [1.391, 2.523, 2.272], [4.027, 5.678, 10.514], [6.314, 1.936, 6.676]], "Si": [[1.203, 2.785, 3.846], [11.202, 6.552, 9.097], [2.356, 9.228, 6.737], [10.693, 5.268, 4.665], [3.909, 9.352, 1.216], [8.835, 10.191, 6.033], [8.176, 2.675, 1.935], [7.306, 6.952, 0.403], [7.044, 9.888, 0.96], [6.397, 8.319, 5.86], [4.267, 6.458, 0.709], [1.083, 4.168, 10.161], [9.934, 9.073, 8.46], [3.032, 3.058, 8.191], [7.669, 1.62, 7.484], [2.374, 2.475, 1.001], [5.013, 9.977, 7.707], [3.898, 8.634, 4.182], [8.313, 4.412, 6.604], [1.592, 0.318, 8.397], [5.579, 1.008, 5.584], [7.966, 0.179, 3.565], [6.399, 5.568, 4.752], [6.4, 0.477, 9.961], [8.548, 5.595, 2.734], [8.343, 6.537, 8.907], [5.33, 2.498, 0.673]]}}, "notes_on_the_results": {"known_limit": "Over the 6 cells of amorphous Si₇₇B₂₃ oxide, 3 of the 48 B atoms have only two neighbours. The learned potential's fast quench often leaves such atoms, so boron's coordination here, and the properties that depend on it, needn't be a real glass's."}, "run_times": ["melt and quench on the learned potential PET-MAD-S 1.6 (with VASP's single points, to correct its pressure), 5 runs (101 atoms): 4,156 to 7,493 s each on 4 vCPUs (AMD EPYC, Intel Xeon).", "r²SCAN+rVV10 relaxation in VASP, 6 runs (98 to 101 atoms): 208 to 460 s each on 16 vCPUs (AMD EPYC, Intel Xeon).", "r²SCAN response to a field in VASP, 4 runs (101 atoms): 721 to 2,018 s each on 16 vCPUs (AMD EPYC, Intel Xeon).", "r²SCAN response to a field in VASP (again, by damped steps, as the Born charges had missed their sum rule), 3 runs (101 atoms): 1,716 to 2,259 s each on 16 vCPUs (AMD EPYC).", "r²SCAN+rVV10 force constants in VASP, 4 runs (101 atoms): 496 to 609 s each on 16 vCPUs (AMD EPYC).", "r²SCAN+rVV10 elastic constants in VASP, 6 runs (98 to 101 atoms): 674 to 1,132 s each on 16 vCPUs (AMD EPYC, Intel Xeon).", "HSE06 levels in VASP, 4 runs (101 atoms): 117 to 190 s each on 16 vCPUs (AMD EPYC, Intel Xeon).", "r²SCAN optical spectrum in VASP, 4 runs (101 atoms): 394 to 609 s each on 16 vCPUs (AMD EPYC).", "melt and quench on the learned potential PET-MAD-S 1.6 (98 atoms): 6,412 s on 4 vCPUs (AMD EPYC)."]}